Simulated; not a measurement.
{"formula": "K5NbO4Cl2", "space_group": "Amm2", "property": "electric field gradients and quadrupole couplings", "method": {"name": "r²SCAN", "program": "dft", "known_error": "In our tests on 74 crystals, 83 quadrupole couplings of various elements lay typically 10% from the measured ones, and within 25% four times in five, though small ones can be far off."}, "notes": ["The gradients are for atoms at rest. Vzz is the tensor's principal value of largest size. A coupling is the size of eQVzz/h, for the isotope's tabulated quadrupole moment Q (Stone, IAEA, INDC(NDS)-0833, 2021). A site's number counts its element's sites in the structure's order.", "The remaining notes are on the crystal's structure and ground state.", "In a wide-gap oxide of Ti, V, Nb, Ta, Mo or W, the gap in r²SCAN is typically 0 to 15% below the measured edge of absorption, by our tests."], "caution": "Some of these results are doubtful; see the notes after them.", "values": {"sites": {"K1": {"Vzz_1e21_V_per_m2": 2.03, "asymmetry": 0.97, "isotope": "39K", "quadrupole_coupling_size_MHz": 2.96, "highest_NQR_line_MHz": 1.7}, "K2": {"Vzz_1e21_V_per_m2": 1.74, "asymmetry": 0.76, "isotope": "39K", "quadrupole_coupling_size_MHz": 2.53, "highest_NQR_line_MHz": 1.38}, "Nb": {"Vzz_1e21_V_per_m2": -2.96, "asymmetry": 0.38, "isotope": "93Nb", "quadrupole_coupling_size_MHz": 22.9, "highest_NQR_line_MHz": 3.77}, "O1": {"Vzz_1e21_V_per_m2": 0.91, "asymmetry": 0.89, "isotope": "17O", "quadrupole_coupling_size_MHz": 0.56, "highest_NQR_line_MHz": 0.151}, "O2": {"Vzz_1e21_V_per_m2": 0.52, "asymmetry": 0.73, "isotope": "17O", "quadrupole_coupling_size_MHz": 0.32, "highest_NQR_line_MHz": 0.088}, "Cl": {"Vzz_1e21_V_per_m2": -3.11, "asymmetry": 0.44, "Vzz_axis": "at 55° to its shortest bond (to K)", "isotope": "35Cl", "quadrupole_coupling_size_MHz": 6.14, "highest_NQR_line_MHz": 3.17}}}, "structure": {"cell": {"a": 8.321, "b": 10.19, "c": 6.548}, "sites": [["K", "2a", 0, 0, 0], ["K", "8f", 0.2916, 0.1802, 0.3867], ["Nb", "2b", 0.5, 0, 0.8998], ["O", "4c", 0.3216, 0, 0.0703], ["O", "4e", 0.5, 0.1479, 0.7312], ["Cl", "4d", 0, 0.195, 0.6548]], "relaxed_in": "r²SCAN", "starting_structure": "a calculated one from the Alexandria database"}, "ground_state": {"method": "r²SCAN", "program": "dft", "energy_above_hull_meV_per_atom": 49, "magnetic_order": "none"}, "notes_on_the_results": {"notes": ["By Löwdin's projections, Cl's p orbital along the axis of Vzz holds 1.95 electrons, and the two across it 1.93 each on average. These counts move charge from anions to cations, so they compare only between sites with like neighbours, and to about 0.03 electron. In our tests an imbalance of under 0.2 electron followed the gradient poorly.", "Where the asymmetry is near 1, Vzz's sign and axis say little."]}, "run_times": {"this_property": ["r²SCAN single point with electric field gradients (12 atoms, 144 k-points): 9 s on 4 vCPUs (AMD EPYC).", "r²SCAN single point (12 atoms, 144 k-points): 13 s on 4 vCPUs (AMD EPYC).", "Together these used 88 vCPU-seconds."]}}